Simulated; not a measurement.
{"formula": "Mg2Ag3Zn2", "space_group": "C2/m", "property": "orbital make-up of the electronic states", "method": {"name": "r²SCAN, with Löwdin's projections of the states", "program": "our DFT code", "known_error": "In our tests on 61 crystals, our DFT code and VASP agreed within 0.05 eV on a centre and 1 point on a share nine times in ten, but another choice of orbitals often changes a share by 10 to 60% of itself, and typically moves a centre by 0.1 eV, or by 0.3 for an early metal's d and 0.7 for a metal's p."}, "notes": ["Our DFT code projects the states on free atoms' orbitals, made orthogonal by Löwdin's method, and our own script averages over energy, so counts and shares are approximate.", "A shell's centre is the mean energy of the middle 80% of its filled states, over all its element's atoms, and its marks are the means around their 10% and 90% points. Its count includes its share of the bonds, so a formally empty shell has one too.", "In our tests against measurement (in arXiv:1505.05245 and arXiv:2007.11150), r²SCAN put the d states of Zn and Cd 1.6 to 3.2 eV too high.", "Energies are from the Fermi level, and states are counted down to −12 eV, or −17 for Zn 3d. A shell may have gaps between its marks, so its centre is a mean and needn't be a level. Weight in a distant band can pull a mark far out, and the centre too.", "Densities of states are of both spins, and are converged to about 5%, except beside narrow peaks and in dips. Those at the Fermi level are averaged over about 0.1 eV, so beside a steep edge they take in its tail."], "caution": "Some of these results are doubtful; see the notes after them.", "structure": {"cell": {"a": 9.916, "b": 3.224, "c": 7.338, "beta": 94.08}, "sites": [["Mg", "4i", 0.4195, 0, 0.2927], ["Ag", "2a", 0, 0, 0], ["Ag", "4i", 0.1443, 0, 0.4053], ["Zn", "4i", 0.2961, 0, 0.8779]], "relaxed_in": "r²SCAN", "starting_structure": "a calculated one from the Alexandria database"}, "values": {"filled_shells": {"Ag 4d": {"electrons_per_atom": 9.9, "centre_eV": -5.42, "lower_mark_eV": -6.4, "upper_mark_eV": -4.5}, "Zn 3d": {"electrons_per_atom": 10.0, "centre_eV": -7.79, "lower_mark_eV": -8.1, "upper_mark_eV": -7.2}}, "states_at_the_fermi_level_per_eV_per_atom": 0.27, "mean_states_per_eV_per_atom_in_ranges_from_the_fermi_level": {"−1.5 to 0 eV": 0.28, "−0.3 to 0 eV": 0.27, "0 to 0.3 eV": 0.26, "0 to 1.5 eV": 0.22}, "shares_at_the_fermi_level_percent": {"Ag 4d": 4, "the rest": 95}, "states_at_the_fermi_level_per_eV_per_atom_of_its_element": {"Ag 4d": 0.028, "Zn 3d": 0.005}}, "ground_state": {"method": "r²SCAN", "program": "our DFT code", "energy_above_hull_meV_per_atom": 25, "magnetic_order": "none"}, "notes_on_the_results": {"notes": ["Within 1.5 eV of the Fermi level the density of states, per eV and atom and averaged over about 0.1 eV, is highest (0.32) at −1.30 eV. Within 1.5 eV of the Fermi level it is lowest (0.19) at +0.65 eV.", "The rest of the states lies in shells that aren't named, such as most elements' outer s, or in no orbital, as between the atoms. At the Fermi level it is so large that the named shells are a poor description. Most metals' empty p shells aren't projected on, so their neighbours' counts and shares take in part of that weight.", "The remaining notes are on the crystal's structure and ground state.", "The crystal's relaxation moved far from the starting structure."]}, "run_times": {"this_property": ["Our DFT code, r²SCAN single point with density of states (7 atoms, 720 k-points, 3,969-point k-mesh for the density of states): 74 s on 16 vCPUs (Intel Xeon)."]}}